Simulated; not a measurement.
{"formula": "BaNb2O6", "space_group": "Pbam", "property": "band gap's change with temperature", "method": {"name": "the non-adiabatic theory of Allen, Heine and Cardona, with r²SCAN's electrons and harmonic phonons from displaced atoms in a supercell", "program": "VASP 6.6.1, with our DFT code for the Born charges and the electronic permittivity; UPET 0.3.1 for the learned potentials; phonopy 4.13.0 to test the phonons; and our own scripts for the force constants, the longest polar waves and Fröhlich's estimate", "known_error": "In our tests on tetrahedral group IV, III–V and II–VI semiconductors, 12 slopes near 300 K were typically 12% off measurement, mostly too gentle, and 15 zero-point shifts 40% off (most against the values in Miglio et al., arXiv:2011.12765), mostly too large in size, but other crystals may err far more: in LiH the method missed nearly all of the gap's measured fall from 0 to 300 K."}, "notes": ["The phonons were calculated in one supercell, of 72 atoms and with one wave vector for its electrons, and interpolated to a mesh of 12×8×20, with a correction for longer polar waves.", "A broadening of the levels by 20 meV leaves the polar phonons' part of the slope unsure by about 20%, and usually too steep.", "Each shift, and each change of the cell, is from the static crystal, whose atoms are at rest. A band edge's shift is positive upward in energy. The edges' wave vectors are the ground state's, and a real or warm crystal may order its valleys otherwise. Excitons, spin–orbit coupling and the phonons' anharmonicity are left out.", "Fröhlich's binding, αħω, is what the field of the polar phonons alone would give a carrier at its band edge, and is only for comparison. Its mass is the square of the mean of √m over directions and over the edge's bands, a polar phonon's energy from the edge.", "A band edge's k is in the reciprocal vectors of the cell that is given.", "The remaining notes are on the crystal's structure and ground state.", "A measured crystal that otherwise matches it is reported with a distortion to a lower symmetry, which the calculated one lacks.", "In a wide-gap oxide of Ti, V, Nb, Ta, Mo or W, the gap in r²SCAN is typically 0 to 15% below the measured edge of absorption, by our tests."], "caution": "Some of these results are doubtful; see the notes after them.", "structure": {"cell": {"a": 6.13, "b": 10.47, "c": 3.897}, "sites": [["Ba", "2a", 0, 0, 0], ["Nb", "4h", 0.0447, 0.3483, 0.5], ["O", "4g", 0.0925, 0.3483, 0], ["O", "4h", 0.1136, 0.8048, 0.5], ["O", "4h", 0.1955, 0.5397, 0.5]], "relaxed_in": "r²SCAN", "starting_structure": "a measured one from the Crystallography Open Database"}, "values": {"slope_at_300_K_meV_per_K": null, "zero_point_shift_meV": null, "shift_at_300_K_meV": null}, "ground_state": {"method": "r²SCAN", "program": "our DFT code", "energy_above_hull_meV_per_atom": 0, "band_gap_eV": 3.09, "magnetic_order": "none"}, "notes_on_the_results": {"notes": ["No value is given.", "In r²SCAN a phonon branch is imaginary or nearly so between the wave vectors that were calculated.", "Either the crystal is close to a distortion or the interpolation fails, and harmonic averages can't be trusted.", "The run's numbers follow all the same, and may be far off.", "At a fixed lattice, zero-point motion moves the valence edge (at the zone-boundary point k = (0, 0, 0.5)) by +286 meV and the conduction edge (at Γ) by −230, and so the gap by −516.", "At 300 K these are +323, −252 and −575 meV.", "For comparison, the long-range field of polar phonons alone would bind a hole by 295 meV (α = 4.3, with ⟨√m⟩² = 2.3 electron masses), and an electron by 223 meV (α = 3.3, with ⟨√m⟩² = 1.4 electron masses).", "That is Fröhlich's αħω, with ε∞ = 4.9, an ε₀ of about 99, which is too large to be sure of, and a mean polar phonon of 71 meV.", "The phonons' mean energy is 43 meV.", "The atoms' root mean square displacements along one axis at 0 and 300 K are, in pm: O 5.9 and 9.2; Nb 3.3 and 6.6; Ba 4.0 and 10.5.", "The thermal expansion is left out, since in the learned potential PET-OMAD, which relaxes the structure in place of DFT, some modes change so steeply with strain that the approximation fails by 300 K, as it does near a soft mode or in a very anharmonic crystal.", "Taken at face value it gives a mean linear coefficient of −8.7 × 10⁻⁶/K.", "Without the expansion there are no totals.", "At a fixed lattice, the gap changes by −0.483 meV/K near 300 K.", "None of these shifts is settled.", "Halving that mesh moves the shifts at 0 and 300 K by 10 and 2 meV, and the slope by 0.02 meV/K.", "Another valley lies close to the valence edge, and may shift differently.", "Some phonons come out imaginary or next to zero from the interpolation, and the imaginary ones are left out.", "In VASP's runs for the vibrations, the gap between the wave vectors of the ground state's edges is 3.07 eV before any shift.", "The remaining notes are on the crystal's structure and ground state.", "The crystal's relaxation began in space group P2_1/c with 18 atoms in the primitive cell, and ended within 0.03 Å of the higher symmetry of space group Pbam."]}, "run_times": {"this_property": ["Our DFT code, r²SCAN single point (18 atoms, 36 k-points): 11 s on 4 vCPUs (Intel Xeon).", "Our DFT code, r²SCAN DFPT permittivity and Born charges with their ground state (18 atoms, 36 k-points, 360-point k-mesh for the field's response in a reduced basis): 4.6 min on 16 vCPUs (AMD EPYC).", "The learned potential PET-OMAD, relaxation, and quasi-harmonic phonons in supercells (18-atom unit cell): 2.6 min on 4 vCPUs (Intel Xeon).", "Our DFT code, r²SCAN single point with band energies, 3 runs (18 atoms, 36 k-points): from 14 s (bands at 15 k-points) to 18 s (bands at 24 k-points) on 4 vCPUs (Intel Xeon), summing to 46 s."]}}